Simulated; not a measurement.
{"formula": "Ba2SmInTe5", "space_group": "Cmc2_1", "property": "the band gap in LAK, TASK, mTASK or HLE17, semilocal stand-ins for a hybrid", "method": {"name": "a meta-GGA made for gaps, starting from the crystal as relaxed in r²SCAN+rVV10", "program": "VASP 6.6.1", "settings": {"functional": "TASK"}, "run_in": "TASK", "in_general": "Each meta-GGA is self-consistent on the ground state's structure and magnetic order, without spin–orbit coupling. Against measured gaps, our mean signed errors for s–p semiconductors and for insulators over 4.5 eV were: TASK +0.1 and −0.5 eV, mTASK +0.4 and +0.5, LAK −0.2 and −2.4, HLE17 −0.3 and −1.7, and r²SCAN −0.6 and −2.5. All were low for oxides with empty d shells, and TASK averaged −0.7 in oxides and fluorides. VASP gives the levels, and our own scripts find the band edges. Any check in GPAW calls Libxc through a wrapper of our own for LAK and HLE17, and makes some of its PAW files afresh.", "caveats": ["Our PAW files hold the 4f electrons of Sm in the core, as those of a trivalent ion, so its 4f moments and levels are left out unless a method treats that shell by name."]}, "values": {"band_gap_in_TASK_in_eV": 1.46, "excess_of_the_least_direct_gap_over_the_band_gap_in_TASK_in_eV": 0}, "structure": {"cell": {"a": 4.571, "b": 20.313, "c": 14.19}, "sites": [["Ba", "4a", 0, 0.1186, 0], ["Ba", "4a", 0, 0.1292, 0.3657], ["Sm", "4a", 0, 0.2091, 0.6646], ["In", "4a", 0, 0.4437, 0.2482], ["Te", "4a", 0, 0.0474, 0.6315], ["Te", "4a", 0, 0.2923, 0.018], ["Te", "4a", 0, 0.3107, 0.3204], ["Te", "4a", 0, 0.358, 0.6808], ["Te", "4a", 0, 0.4959, 0.9205]], "relaxed_in": "r²SCAN+rVV10", "starting_structure": "a measured one from the Crystallography Open Database"}, "notes_on_the_results": {"notes": ["Band gap in TASK, by VASP, on the structure that r²SCAN+rVV10 gave: 1.46 eV, direct, at Γ.", "Band gap in r²SCAN+rVV10 itself, by our DFT code in the ground state: 1.01 eV, direct, at Γ."]}, "run_times": {"this_calculation": ["VASP, TASK ground state and band-edge search (18 atoms, 20 k-points): 13 min on 16 vCPUs (AMD EPYC)."]}}